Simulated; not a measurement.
{"formula": "Hf3NiAl2C", "space_group": "Fd-3m", "property": "optical response and colour of a metal", "method": {"name": "r²SCAN", "program": "dft", "known_error": "In our tests on 21 metals, its reflectance near 633 nm missed the measured one by 4 percentage points in the median, but by 19 to 28 in copper, TiN and AuAl₂, and in an earlier test by 38 in VN."}, "notes": ["The spectrum is that of independent particles, without local fields or spin–orbit coupling. The free electrons' damping isn't calculated, but taken as 0.1 eV. The transitions between bands are smeared by 0.1 eV, and their lifetimes, which would smooth peaks and dips, are left out.", "A reflectance is a flat surface's at normal incidence, and the colour is that of its mirror reflection in daylight. They and ε are means over polarisations. The film is free-standing and has that mean ε, and the sunlight is AM1.5G. The sphere is far smaller than the wavelength, and a value for a range is a mean over photon energy.", "The lowest plasmon is taken as the first energy at which ε₁ rises through zero with an ε₂ under 2, or under 5 if that zero is sharp. The strongest peak of energy loss can lie far higher. Over 8 eV ε₁ often grazes zero, so the plasmon can be many eV wide, and another zero could have counted. Its energy hasn't been tested against measurement."], "values": {"unscreened_plasma_energy_of_free_electrons_eV": 1.53, "lowest_plasmon_eV": 17.51, "interband_onset_eV": null, "reflectance_percent": {"450 nm": 50, "550 nm": 51, "633 nm": 54, "650 nm": 56}, "permittivity_at_633_nm": {"ε1": -1.0, "ε2": 20}, "interband_ε2": {"0.5 eV": 37, "0.75 eV": 47, "1 eV": 35, "1.25 eV": 28, "1.5 eV": 32, "2 eV": 18, "3 eV": 11, "5 eV": 9.3}, "plasmonic_quality_−ε1/ε2_at_633_nm": 0.05, "colour_CIELAB": {"L*": 76, "a*": 0, "b*": 2, "C*": 2}, "sunlight_absorbed_by_an_opaque_piece_percent": 45, "daylight_through_a_10_nm_film_percent": 25, "absorption_of_a_small_sphere_in_water_um2_per_um3": {"400 to 700 nm": 16, "700 to 1350 nm": 4.1}, "mean_interband_ε2_from_800_to_2500_nm": 36}, "structure": {"origin_choice": 2, "cell": {"a": 11.967}, "sites": [["Hf", "48f", 0.4316, 0.125, 0.125], ["Ni", "16c", 0, 0, 0], ["Al", "32e", 0.2043, 0.2043, 0.2043], ["C", "16d", 0.5, 0.5, 0.5]], "relaxed_in": "r²SCAN", "starting_structure": "a guess, made by putting other elements into another crystal's structure, and relaxing or resizing it with learned potentials"}, "ground_state": {"method": "r²SCAN", "program": "dft", "energy_above_hull_meV_per_atom": 0, "magnetic_order": "none"}, "notes_on_the_results": {"notes": ["The mean ε₁ first rises through zero at 0.22 eV, but with an ε₂ of 89 that is too damped to count as a plasmon. The lowest zero that is sharp, or has little loss, is the plasmon at 17.51 eV.", "The mean ε₂ of the transitions between bands is already over 1 at 0.3 eV, the lowest energy that is looked at, so no onset is given. A clear window, in which it stays under 1 just above the plasmon, is looked for only where the plasmon lies under 5 eV.", "The absorption of a small sphere of it in water has no strong, clear peak between 0.5 and 5 eV, but rises to 48 μm² per μm³ by 5 eV. The sphere's plasmon needs ε₁ near −3.5 and a small ε₂."]}, "run_times": {"this_property": ["r²SCAN single point with independent-particle optics (28 atoms, 5×5×5 k-mesh, 422 bands, k·p interpolation between the k-points): 5.2 min on 4 vCPUs (Intel Xeon)."]}}